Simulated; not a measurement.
{"formula": "Y2Nb4In3C3", "space_group": "C2/c", "property": "electric field gradients and quadrupole couplings", "method": {"name": "r²SCAN", "program": "dft", "known_error": "In our tests on 74 crystals, 83 quadrupole couplings of various elements lay typically 10% from the measured ones, and within 25% four times in five, though small ones can be far off."}, "notes": ["The gradients are for atoms at rest. Vzz is the tensor's principal value of largest size. A coupling is the size of eQVzz/h, for the isotope's tabulated quadrupole moment Q (Stone, IAEA, INDC(NDS)-0833, 2021). A site's number counts its element's sites in the structure's order.", "Spin–orbit coupling is left out, which can move the gradients at and beside In. In our tests it moved some heavy elements' by next to nothing, and Bi's in Bi₂Se₃ by over half."], "caution": "Some of these results are doubtful; see the notes after them.", "structure": {"cell": {"a": 10.056, "b": 5.795, "c": 14.859, "beta": 103.41}, "sites": [["Y", "8f", 0.0408, 0.0784, 0.8918], ["Nb", "8f", 0.1086, 0.4027, 0.0725], ["Nb", "8f", 0.2322, 0.4242, 0.4275], ["In", "4e", 0, 0.4578, 0.25], ["In", "8f", 0.2304, 0.1444, 0.2531], ["C", "4c", 0.25, 0.25, 0], ["C", "8f", 0.0872, 0.2614, 0.5]], "relaxed_in": "r²SCAN", "starting_structure": "a calculated one from the Open Quantum Materials Database"}, "values": {"sites": {"Y": {"Vzz_1e21_V_per_m2": 3.69, "asymmetry": 0.64}, "Nb1": {"Vzz_1e21_V_per_m2": 6.15, "asymmetry": 0.47, "isotope": "93Nb", "quadrupole_coupling_size_MHz": 47.6, "highest_NQR_line_MHz": 7.79}, "Nb2": {"Vzz_1e21_V_per_m2": 6.34, "asymmetry": 0.32, "isotope": "93Nb", "quadrupole_coupling_size_MHz": 49.1, "highest_NQR_line_MHz": 8.11}, "In1": {"Vzz_1e21_V_per_m2": -17.9, "asymmetry": 0.0, "Vzz_axis": "at 89° to its shortest bond (to In)", "isotope": "115In", "quadrupole_coupling_size_MHz": 335, "highest_NQR_line_MHz": 55.8}, "In2": {"Vzz_1e21_V_per_m2": -19.5, "asymmetry": 0.06, "Vzz_axis": "at 88° to its shortest bond (to In)", "isotope": "115In", "quadrupole_coupling_size_MHz": 364, "highest_NQR_line_MHz": 60.6}, "C1": {"Vzz_1e21_V_per_m2": 1.61, "asymmetry": 0.04}, "C2": {"Vzz_1e21_V_per_m2": -0.91, "asymmetry": 0.32}}}, "ground_state": {"method": "r²SCAN", "program": "dft", "energy_above_hull_meV_per_atom": 48, "magnetic_order": "none"}, "notes_on_the_results": {"notes": ["By Löwdin's projections, In1's p orbital along the axis of Vzz holds 1.01 electrons, and the two across it 0.71 each on average; In2's p orbital along the axis of Vzz holds 1.02 electrons, and the two across it 0.71 each on average. These counts move charge from anions to cations, so they compare only between sites with like neighbours, and to about 0.03 electron. In our tests such counts followed large changes of a gradient, but not always those of about 10%.", "At Y, Nb1, Nb2, C1 and C2, a coarser mesh of k-points may change the gradient by up to a quarter, or by 0.04 × 10²¹ V/m² where it is small."]}, "run_times": {"this_property": ["r²SCAN single point with electric field gradients, 2 runs (24 atoms): 47 s (243 k-points) and 64 s (484 k-points) on 16 vCPUs (Intel Xeon).", "r²SCAN single point (24 atoms, 243 k-points): 62 s on 16 vCPUs (Intel Xeon).", "Together these used 46 vCPU-minutes."]}}